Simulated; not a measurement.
{"formula": "La4SnAsTe2", "space_group": "P2/m", "property": "relaxed structure and formation energy", "method": {"name": "r²SCAN+rVV10", "program": "dft"}, "notes": ["A learned potential took the relaxation's first steps, and DFT finished it. No distortion of lower symmetry was looked for, except any that an order of spins or orbitals brings, so the crystal may be unstable against one.", "The values with spin–orbit coupling rest on a further run, with no atom moved. All the others leave it out.", "The hull is built from a list of measured and predicted phases of these elements, in the same method. Most of those were relaxed by a learned potential and then loosely by DFT, which in a few left the potential's cell as it was.", "The states at the Fermi level are averaged over about 0.1 eV.", "A label such as La1 counts that element's sites, in the structure's order.", "Our list of phases has no other structure of this formula, so none was compared."], "structure": {"cell": {"a": 7.849, "b": 4.535, "c": 7.916, "beta": 109.33}, "sites": [["La", "2m", 0.2626, 0, 0.7709], ["La", "2n", 0.2512, 0.5, 0.2351], ["Sn", "1a", 0, 0, 0], ["As", "1e", 0.5, 0.5, 0], ["Te", "1f", 0, 0.5, 0.5], ["Te", "1g", 0.5, 0, 0.5]], "relaxed_in": "r²SCAN+rVV10", "before_relaxation": {"source": "a calculated one from the Alexandria database", "space_group": "P2/m", "cell": {"a": 7.872, "b": 4.547, "c": 7.929, "beta": 109.34}, "sites": [["La", "2m", 0.2631, 0, 0.7706], ["La", "2n", 0.2519, 0.5, 0.236], ["Sn", "1a", 0, 0, 0], ["As", "1e", 0.5, 0.5, 0], ["Te", "1f", 0, 0.5, 0.5], ["Te", "1g", 0.5, 0, 0.5]]}}, "values": {"formation_energy_eV_per_atom": -1.661, "energy_above_hull_meV_per_atom": 12, "cohesive_energy_eV_per_atom": 5.22, "band_gap_eV": 0.0, "states_at_fermi_level_per_eV_per_atom": 0.31, "unenhanced_sommerfeld_coefficient_mJ_per_K2_per_mol_of_atoms": 0.73, "density_g_per_cm3": 6.27, "volume_Å3_per_atom": 33.24, "magnetic_order": "none", "formation_energy_with_spin_orbit_eV_per_atom": -1.661, "band_gap_with_spin_orbit_eV": 0.0, "states_at_fermi_level_with_spin_orbit_per_eV_per_atom": 0.31, "dimensions_of_bonding": 3, "is_polar": false, "nearest_neighbours_Å": {"La–As": 3.11, "La–Sn": 3.16, "La–Te": 3.26}, "neighbours": {"La1": "2 As at 3.11 Å, 1 Sn at 3.16 Å and 3 Te (1 at 3.27 and 2 at 3.33 Å)", "La2": "1 As at 3.11 Å, 2 Sn at 3.17 Å and 3 Te (2 at 3.26 and 1 at 3.32 Å) [LaAsTe₃, with angles of 87, 88, 91 and 178°]", "Sn": "6 La (2 at 3.16 and 4 at 3.17 Å) [octahedron, angles 87 to 93°]", "As": "6 La at 3.11 Å", "Te1": "6 La (2 at 3.32 and 4 at 3.33 Å)", "Te2": "6 La (4 at 3.26 and 2 at 3.27 Å)"}, "lowest_mixture_of_other_formulas": [{"formula": "La2AsTe", "space_group": "R-3m", "share_of_atoms": 0.5, "formation_energy_eV_per_atom": -1.906, "structure_is_from": "Alexandria"}, {"formula": "La3SnTe2", "space_group": "C2/c", "share_of_atoms": 0.375, "formation_energy_eV_per_atom": -1.605, "structure_is_from": "Alexandria"}, {"formula": "LaSn", "space_group": "Cmcm", "share_of_atoms": 0.125, "formation_energy_eV_per_atom": -0.943, "structure_is_from": "the Materials Project"}], "energy_above_that_mixture_meV_per_atom": 12}, "notes_on_the_results": {"notes": ["Through its 2 As and 3 Te, La1 shares edges with 8 La, and corners with 9 La (La–As/Te–La 88 to 180°). Through its 1 As and 3 Te, La2 shares edges with 5 La, and corners with 10 La (La–As/Te–La 88 to 180°). That count leaves out Sn.", "The formation energy is relative to double hcp La, grey Sn, grey As and trigonal Te.", "No lower state came from starting with parallel spins."], "on_the_method": {"known_error": "On compounds with a large volume per atom in our tests, it missed measured formation enthalpies by 0.06 eV per atom and volumes by 1.7% on average. Its competing phases and elements may have used any of our builds. Put on one zero, their energies agreed within 0.13 meV per atom in nine of ten, but about one magnetic run in fifty ended in another state."}}, "run_times": {"relaxation_and_ground_state": ["The learned potential PET-MAD, first guess at the structure, which DFT may not use (8 atoms): 12 s on 4 vCPUs (AMD EPYC).", "r²SCAN+rVV10 single point, 2 runs (8 atoms): 16 s (120 k-points, light settings) and 21 s (32 k-points, spin-polarised) on 4 vCPUs (AMD EPYC).", "r²SCAN+rVV10 single point, 3 runs (8 atoms): from 8 s (120 k-points, spin-polarised, light settings) to 13 s (336 k-points) on 16 vCPUs (AMD EPYC), summing to 30 s.", "r²SCAN+rVV10 relaxation (8 atoms, 128 k-points, 4 steps): 11 s on 16 vCPUs (AMD EPYC).", "r²SCAN+rVV10 single point with band energies (8 atoms, 168 k-points, bands at 249 k-points): 14 s on 16 vCPUs (AMD EPYC).", "r²SCAN+rVV10 single point with density of states (8 atoms, 80 k-points, 640-point k-mesh for the density of states): 11 s on 16 vCPUs (AMD EPYC).", "r²SCAN+rVV10+SOC single point with density of states (8 atoms, 80 k-points, 640-point k-mesh for the density of states): 48 s on 16 vCPUs (AMD EPYC).", "Together these used 34 vCPU-minutes."]}}